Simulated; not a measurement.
{"formula": "SrLa4In5", "space_group": "P4/mmm", "property": "optical response and colour of a metal", "method": {"name": "r²SCAN", "program": "dft", "known_error": "In our tests on 21 metals, its reflectance near 633 nm missed the measured one by 4 percentage points in the median, but by 19 to 28 in copper, TiN and AuAl₂, and in an earlier test by 38 in VN."}, "notes": ["The spectrum is that of independent particles, without local fields or spin–orbit coupling. The free electrons' damping isn't calculated, but taken as 0.1 eV. The transitions between bands are smeared by 0.1 eV, and their lifetimes, which would smooth peaks and dips, are left out.", "A reflectance is a flat surface's at normal incidence, and the colour is that of its mirror reflection in daylight. They and ε are means over polarisations. The film is free-standing and has that mean ε, and the sunlight is AM1.5G. The sphere is far smaller than the wavelength, and a value for a range is a mean over photon energy. The dip is the lowest clear local minimum from 390 to 750 nm, and its place is only rough.", "r²SCAN misplaces the f levels of La, so the transitions from or to them are unreliable.", "The lowest plasmon is taken as the first energy at which ε₁ rises through zero with an ε₂ under 2, or under 5 if that zero is sharp. The strongest peak of energy loss can lie far higher. Over 8 eV ε₁ often grazes zero, so the plasmon can be many eV wide, and another zero could have counted. Its energy hasn't been tested against measurement."], "structure": {"cell": {"a": 3.981, "c": 19.869}, "sites": [["Sr", "1a", 0, 0, 0], ["La", "2g", 0, 0, 0.2015], ["La", "2g", 0, 0, 0.4012], ["In", "1d", 0.5, 0.5, 0.5], ["In", "2h", 0.5, 0.5, 0.1059], ["In", "2h", 0.5, 0.5, 0.3033]], "relaxed_in": "r²SCAN", "starting_structure": "a calculated one from the Alexandria database"}, "values": {"unscreened_plasma_energy_of_free_electrons_eV": 3.15, "least_unscreened_plasma_energy_over_polarisations_eV": 2.59, "polarisation_of_plasmon_and_onset": "across c", "lowest_plasmon_eV": 10.16, "interband_onset_eV": null, "reflectance_percent": {"450 nm": 59, "550 nm": 62, "633 nm": 60, "650 nm": 59}, "permittivity_at_633_nm": {"ε1": -4.9, "ε2": 22}, "dip_in_reflectance": {"wavelength_nm": 660, "reflectance_percent": 59}, "interband_ε2": {"0.5 eV": 38, "0.75 eV": 33, "1 eV": 41, "1.25 eV": 39, "1.5 eV": 30, "2 eV": 22, "3 eV": 8.2, "5 eV": 4.3}, "plasmonic_quality_−ε1/ε2_at_633_nm": 0.22, "colour_CIELAB": {"L*": 83, "a*": -3, "b*": 2, "C*": 4}, "sunlight_absorbed_by_an_opaque_piece_percent": 39, "daylight_through_a_10_nm_film_percent": 22, "width_of_hyperbolic_range_eV": 0.0, "absorption_of_a_small_sphere_in_water_um2_per_um3": {"400 to 700 nm": 20, "700 to 1350 nm": 4.4}, "mean_interband_ε2_from_800_to_2500_nm": 36}, "ground_state": {"method": "r²SCAN", "program": "dft", "energy_above_hull_meV_per_atom": 26, "magnetic_order": "none"}, "notes_on_the_results": {"notes": ["The free electrons' plasma energy is 3.15 eV (3.4 across c and 2.6 along c). The plasmon is given for light polarised across c, where the crystal conducts best. That polarisation's ε₁ first rises through zero at 0.53 eV, but with an ε₂ of 36 that is too damped to count as a plasmon. The lowest zero that is sharp, or has little loss, is the plasmon at 10.16 eV.", "Up to 8 eV, the mean ε₂ of the transitions between bands has local peaks of 41 at 1.1 eV, 6.9 at 5.6 eV and 2.2 at 7.6 eV. For light polarised across c, the ε₂ of the transitions between bands is already over 1 at 0.3 eV, the lowest energy that is looked at, so no onset is given. A clear window, in which it stays under 1 just above the plasmon, is looked for only where the plasmon lies under 5 eV.", "At 633 nm, depending on the polarisation, it reflects 61% across c and 58% along c, a contrast of 3 points.", "Between 0.5 and 5 eV, a small sphere of it in water absorbs with its most prominent peak at 4.88 eV, where its cross-section for each volume is 101 μm² per μm³ and ε is −1.7 + 4.3i for the polarisation that absorbs most. The sphere's plasmon needs ε₁ near −3.5 and a small ε₂.", "From 0.54 eV to 0.69 eV, ε₁ is negative for one polarisation and positive for another. But to count as hyperbolic it has to be larger in size than ε₂ in both, and no such range is 0.05 eV wide. Within that stretch it comes nearest at 0.60 eV, where ε is 6.4 + 34i across c and −8.2 + 41i along c."]}, "run_times": {"this_property": ["r²SCAN single point with independent-particle optics (10 atoms, 256 k-points, 128-point k-mesh for the optics, 201 bands, k·p interpolation between the k-points): 3.4 min on 4 vCPUs (AMD EPYC)."]}}